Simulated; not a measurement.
{"material": "amorphous Hf₀.₈Al₀.₂O₁.₁₆N₀.₅ on GaN", "family": "amorphous insulators on GaN and silicon carbide", "design": {"channel": "GaN", "host": "Hf", "guest": "Al", "share": 0.2, "nitrogen": 0.3}, "what": "one periodic stack of amorphous Hf₀.₈Al₀.₂O₁.₁₆N₀.₅ and GaN(0001), with two interfaces", "formula": "Al8Ga120Hf32H18N142O52", "method": "Quenched from the melt with the learned potential PET-MAD, and partly relaxed in r²SCAN with the channel's inner planes held. The barriers use this stack's line-up, HSE06 edges for the channel, and dielectric-dependent PBE0 edges for the vibrating glass. The channel is two mirrored halves, whose backs are capped with hydrogen and face each other across a gap.", "check_against_measurements": {"summary": "Barriers for holes were compared with 18 photoemission values from three groups, mostly of simple oxides on GaN. A change of insulator within one group's values was 0.63 eV off, against 1.03 eV for predicting no change, but among the metal oxides alone it was hardly better than predicting no change. Barriers for electrons failed the same check (1.6 eV off, no better than no change), and oxynitrides, the interface's own dipole and the other properties are unchecked.", "properties": {"barrier for holes": {"bar": "missed, with an error in a change of 0.63 eV, where 0.5 was allowed and predicting no change gives 1.03", "least_change_taken_as_resolved": "0.65 eV"}}, "failed": {"barrier for electrons": "an error in a change of 1.63 eV, against a bar of 0.50 and 1.60 for predicting no change"}}, "known_limit": "Against 12 measured cases on GaN and SiC, ten of this method's conduction edges were within about 0.8 eV, as often high as low. MgO's was about 3 eV too low, and that of an oxide of Al and Ti 1.5 eV too high. So a change in the barrier for electrons between insulators was no better than predicting none.", "caveats": ["By our own rule, a cell is partly crystallised if its cations' strongest Bragg peak is over half a perfect crystal's. Glassy ones have 0.15 to 0.4 of it, and some lie between.", "The hybrid's gaps of these glasses can miss those of real films by about 2 eV either way. Silica's is 9.9 eV against a measured 8.9 (Afanas'ev and Stesmans, 2000), and MgO's barriers on GaN are 2.3 eV for holes and 0.1 for electrons, against a measured 1.2 and 2.8 (Supardan and colleagues, 2019)."], "against_photoemission": "This very pair wasn't compared. In the check's HfO₂ on GaN, the barrier for holes is 0.31 eV above the median of 2 series of measurements (whose values span 1.3 eV). Nitrogen moves the valence edge, and this design may miss by another amount.", "quench_ps": 13.8, "partly_crystallised": false, "strongest_bragg_peak_of_the_cations": 0.326, "barriers_ev": {"electrons": 1.088, "holes": 0.077}, "r2scan_gap_at_one_k_point_ev": 1.804, "largest_force_left_ev_angstrom": 0.068, "structure_from_learned_potential": {"lattice_angstrom": [[9.567, 5.524, 0.0], [-9.567, 5.524, 0.0], [0.0, 0.0, 44.045]], "sites_fractional": [["Ga", 0.9966, 0.4947, 0.6365], ["Ga", 0.1621, 0.8234, 0.6343], ["Ga", 0.9991, 0.9943, 0.6357], ["Ga", 0.1618, 0.3262, 0.6369], ["Ga", 0.3321, 0.6604, 0.637], ["Ga", 0.3255, 0.1537, 0.6383], ["Ga", 0.4971, 0.4919, 0.6374], ["Ga", 0.663, 0.8261, 0.6344], ["Ga", 0.4958, 0.9911, 0.6371], ["Ga", 0.6594, 0.3259, 0.6392], ["Ga", 0.8316, 0.6617, 0.639], ["Ga", 0.8289, 0.1605, 0.6352], ["N", 0.1653, 0.6576, 0.622], ["N", 0.3294, 0.9923, 0.6218], ["N", 0.1649, 0.162, 0.6219], ["N", 0.3314, 0.4935, 0.623], ["N", 0.4963, 0.8252, 0.6215], ["N", 0.4933, 0.3234, 0.6232], ["N", 0.6639, 0.6578, 0.6227], ["N", 0.8306, 0.9948, 0.6218], ["N", 0.6625, 0.162, 0.6226], ["N", 0.8281, 0.4937, 0.6237], ["N", 0.9941, 0.825, 0.6212], ["N", 0.9968, 0.3287, 0.6221], ["Ga", 0.1668, 0.6654, 0.5777], ["Ga", 0.3332, 0.9998, 0.5779], ["Ga", 0.1672, 0.1663, 0.578], ["Ga", 0.3335, 0.4994, 0.5784], ["Ga", 0.4992, 0.8326, 0.5776], ["Ga", 0.4992, 0.3317, 0.5787], ["Ga", 0.6666, 0.6648, 0.5782], ["Ga", 0.8334, 0.9997, 0.5775], ["Ga", 0.6659, 0.1666, 0.5783], ["Ga", 0.8323, 0.4993, 0.5788], ["Ga", 0.9986, 0.832, 0.5776], ["Ga", 1.0, 0.3331, 0.5779], ["N", 0.0, 0.5, 0.5635], ["N", 0.1667, 0.8333, 0.5635], ["N", 0.0, 0.0, 0.5635], ["N", 0.1667, 0.3333, 0.5635], ["N", 0.3333, 0.6667, 0.5635], ["N", 0.3333, 0.1667, 0.5635], ["N", 0.5, 0.5, 0.5635], ["N", 0.6667, 0.8333, 0.5635], ["N", 0.5, 0.0, 0.5635], ["N", 0.6667, 0.3333, 0.5635], ["N", 0.8333, 0.6667, 0.5635], ["N", 0.8333, 0.1667, 0.5635], ["Ga", 0.0, 0.5, 0.5191], ["Ga", 0.1667, 0.8333, 0.5191], ["Ga", 0.0, 0.0, 0.5191], ["Ga", 0.1667, 0.3333, 0.5191], ["Ga", 0.3333, 0.6667, 0.5191], ["Ga", 0.3333, 0.1667, 0.5191], ["Ga", 0.5, 0.5, 0.5191], ["Ga", 0.6667, 0.8333, 0.5191], ["Ga", 0.5, 0.0, 0.5191], ["Ga", 0.6667, 0.3333, 0.5191], ["Ga", 0.8333, 0.6667, 0.5191], ["Ga", 0.8333, 0.1667, 0.5191], ["N", 0.1667, 0.6667, 0.5045], ["N", 0.3333, 1.0, 0.5045], ["N", 0.1667, 0.1667, 0.5045], ["N", 0.3333, 0.5, 0.5045], ["N", 0.5, 0.8333, 0.5045], ["N", 0.5, 0.3333, 0.5045], ["N", 0.6667, 0.6667, 0.5045], ["N", 0.8333, 1.0, 0.5045], ["N", 0.6667, 0.1667, 0.5045], ["N", 0.8333, 0.5, 0.5045], ["N", 0.0, 0.8333, 0.5045], ["N", 1.0, 0.3333, 0.5045], ["Ga", 0.1667, 0.6667, 0.4601], ["Ga", 0.3333, 1.0, 0.4601], ["Ga", 0.1667, 0.1667, 0.4601], ["Ga", 0.3333, 0.5, 0.4601], ["Ga", 0.5, 0.8333, 0.4601], ["Ga", 0.5, 0.3333, 0.4601], ["Ga", 0.6667, 0.6667, 0.4601], ["Ga", 0.8333, 1.0, 0.4601], ["Ga", 0.6667, 0.1667, 0.4601], ["Ga", 0.8333, 0.5, 0.4601], ["Ga", 0.0, 0.8333, 0.4601], ["Ga", 1.0, 0.3333, 0.4601], ["N", 0.0, 0.5, 0.4456], ["N", 0.1667, 0.8333, 0.4456], ["N", 0.0, 0.0, 0.4456], ["N", 0.1667, 0.3333, 0.4456], ["N", 0.3333, 0.6667, 0.4456], ["N", 0.3333, 0.1667, 0.4456], ["N", 0.5, 0.5, 0.4456], ["N", 0.6667, 0.8333, 0.4456], ["N", 0.5, 0.0, 0.4456], ["N", 0.6667, 0.3333, 0.4456], ["N", 0.8333, 0.6667, 0.4456], ["N", 0.8333, 0.1667, 0.4456], ["Ga", 0.0, 0.5, 0.4012], ["Ga", 0.1667, 0.8333, 0.4012], ["Ga", 0.0, 0.0, 0.4012], ["Ga", 0.1667, 0.3333, 0.4012], ["Ga", 0.3333, 0.6667, 0.4012], ["Ga", 0.3333, 0.1667, 0.4012], ["Ga", 0.5, 0.5, 0.4012], ["Ga", 0.6667, 0.8333, 0.4012], ["Ga", 0.5, 0.0, 0.4012], ["Ga", 0.6667, 0.3333, 0.4012], ["Ga", 0.8333, 0.6667, 0.4012], ["Ga", 0.8333, 0.1667, 0.4012], ["N", 0.1667, 0.6667, 0.3866], ["N", 0.3333, 1.0, 0.3866], ["N", 0.1667, 0.1667, 0.3866], ["N", 0.3333, 0.5, 0.3866], ["N", 0.5, 0.8333, 0.3866], ["N", 0.5, 0.3333, 0.3866], ["N", 0.6667, 0.6667, 0.3866], ["N", 0.8333, 1.0, 0.3866], ["N", 0.6667, 0.1667, 0.3866], ["N", 0.8333, 0.5, 0.3866], ["N", 0.0, 0.8333, 0.3866], ["N", 1.0, 0.3333, 0.3866], ["H", 0.3333, 1.0, 0.3635], ["H", 0.1667, 0.1667, 0.3635], ["H", 0.3333, 0.5, 0.3635], ["H", 0.5, 0.8333, 0.3635], ["H", 0.6667, 0.6667, 0.3635], ["H", 0.6667, 0.1667, 0.3635], ["H", 0.8333, 0.5, 0.3635], ["H", 0.0, 0.8333, 0.3635], ["H", 1.0, 0.3333, 0.3635], ["Ga", 0.0028, 0.5034, 0.0011], ["Ga", 0.1732, 0.8367, 0.001], ["Ga", 0.0043, 0.0044, 0.9996], ["Ga", 0.1717, 0.3338, 0.0031], ["Ga", 0.3368, 0.6688, 0.0006], ["Ga", 0.3364, 0.1687, 0.001], ["Ga", 0.5041, 0.5039, 0.0008], ["Ga", 0.6696, 0.8363, 0.9989], ["Ga", 0.5082, 0.0036, 0.0009], ["Ga", 0.6708, 0.3357, 0.0001], ["Ga", 0.836, 0.6675, 0.9981], ["Ga", 0.8399, 0.1738, 0.9981], ["N", 0.1697, 0.6698, 0.0149], ["N", 0.3391, 0.0024, 0.0144], ["N", 0.1698, 0.1657, 0.0158], ["N", 0.3373, 0.5028, 0.0157], ["N", 0.5047, 0.8347, 0.0149], ["N", 0.5026, 0.3351, 0.0149], ["N", 0.6728, 0.6718, 0.0138], ["N", 0.8366, 0.0039, 0.0131], ["N", 0.6732, 0.17, 0.0147], ["N", 0.8356, 0.5042, 0.0149], ["N", 0.0034, 0.8354, 0.0128], ["N", 0.0042, 0.3368, 0.0147], ["Ga", 0.1671, 0.6669, 0.0593], ["Ga", 0.3343, 0.0004, 0.0591], ["Ga", 0.167, 0.166, 0.0597], ["Ga", 0.3342, 0.5007, 0.0596], ["Ga", 0.501, 0.8334, 0.0591], ["Ga", 0.5005, 0.3336, 0.0591], ["Ga", 0.668, 0.6678, 0.0586], ["Ga", 0.8335, 0.0007, 0.0582], ["Ga", 0.668, 0.1674, 0.0589], ["Ga", 0.8333, 0.5008, 0.059], ["Ga", 0.9999, 0.8333, 0.0584], ["Ga", 0.9998, 0.3334, 0.0591], ["N", 0.0, 0.5, 0.0735], ["N", 0.1667, 0.8333, 0.0735], ["N", 0.0, 0.0, 0.0735], ["N", 0.1667, 0.3333, 0.0735], ["N", 0.3333, 0.6667, 0.0735], ["N", 0.3333, 0.1667, 0.0735], ["N", 0.5, 0.5, 0.0735], ["N", 0.6667, 0.8333, 0.0735], ["N", 0.5, 0.0, 0.0735], ["N", 0.6667, 0.3333, 0.0735], ["N", 0.8333, 0.6667, 0.0735], ["N", 0.8333, 0.1667, 0.0735], ["Ga", 0.0, 0.5, 0.1179], ["Ga", 0.1667, 0.8333, 0.1179], ["Ga", 0.0, 0.0, 0.1179], ["Ga", 0.1667, 0.3333, 0.1179], ["Ga", 0.3333, 0.6667, 0.1179], ["Ga", 0.3333, 0.1667, 0.1179], ["Ga", 0.5, 0.5, 0.1179], ["Ga", 0.6667, 0.8333, 0.1179], ["Ga", 0.5, 0.0, 0.1179], ["Ga", 0.6667, 0.3333, 0.1179], ["Ga", 0.8333, 0.6667, 0.1179], ["Ga", 0.8333, 0.1667, 0.1179], ["N", 0.1667, 0.6667, 0.1325], ["N", 0.3333, 1.0, 0.1325], ["N", 0.1667, 0.1667, 0.1325], ["N", 0.3333, 0.5, 0.1325], ["N", 0.5, 0.8333, 0.1325], ["N", 0.5, 0.3333, 0.1325], ["N", 0.6667, 0.6667, 0.1325], ["N", 0.8333, 1.0, 0.1325], ["N", 0.6667, 0.1667, 0.1325], ["N", 0.8333, 0.5, 0.1325], ["N", 0.0, 0.8333, 0.1325], ["N", 1.0, 0.3333, 0.1325], ["Ga", 0.1667, 0.6667, 0.1769], ["Ga", 0.3333, 1.0, 0.1769], ["Ga", 0.1667, 0.1667, 0.1769], ["Ga", 0.3333, 0.5, 0.1769], ["Ga", 0.5, 0.8333, 0.1769], ["Ga", 0.5, 0.3333, 0.1769], ["Ga", 0.6667, 0.6667, 0.1769], ["Ga", 0.8333, 1.0, 0.1769], ["Ga", 0.6667, 0.1667, 0.1769], ["Ga", 0.8333, 0.5, 0.1769], ["Ga", 0.0, 0.8333, 0.1769], ["Ga", 1.0, 0.3333, 0.1769], ["N", 0.0, 0.5, 0.1914], ["N", 0.1667, 0.8333, 0.1914], ["N", 0.0, 0.0, 0.1914], ["N", 0.1667, 0.3333, 0.1914], ["N", 0.3333, 0.6667, 0.1914], ["N", 0.3333, 0.1667, 0.1914], ["N", 0.5, 0.5, 0.1914], ["N", 0.6667, 0.8333, 0.1914], ["N", 0.5, 0.0, 0.1914], ["N", 0.6667, 0.3333, 0.1914], ["N", 0.8333, 0.6667, 0.1914], ["N", 0.8333, 0.1667, 0.1914], ["Ga", 0.0, 0.5, 0.2359], ["Ga", 0.1667, 0.8333, 0.2359], ["Ga", 0.0, 0.0, 0.2359], ["Ga", 0.1667, 0.3333, 0.2359], ["Ga", 0.3333, 0.6667, 0.2359], ["Ga", 0.3333, 0.1667, 0.2359], ["Ga", 0.5, 0.5, 0.2359], ["Ga", 0.6667, 0.8333, 0.2359], ["Ga", 0.5, 0.0, 0.2359], ["Ga", 0.6667, 0.3333, 0.2359], ["Ga", 0.8333, 0.6667, 0.2359], ["Ga", 0.8333, 0.1667, 0.2359], ["N", 0.1667, 0.6667, 0.2504], ["N", 0.3333, 1.0, 0.2504], ["N", 0.1667, 0.1667, 0.2504], ["N", 0.3333, 0.5, 0.2504], ["N", 0.5, 0.8333, 0.2504], ["N", 0.5, 0.3333, 0.2504], ["N", 0.6667, 0.6667, 0.2504], ["N", 0.8333, 1.0, 0.2504], ["N", 0.6667, 0.1667, 0.2504], ["N", 0.8333, 0.5, 0.2504], ["N", 0.0, 0.8333, 0.2504], ["N", 1.0, 0.3333, 0.2504], ["H", 0.3333, 1.0, 0.2736], ["H", 0.1667, 0.1667, 0.2736], ["H", 0.3333, 0.5, 0.2736], ["H", 0.5, 0.8333, 0.2736], ["H", 0.6667, 0.6667, 0.2736], ["H", 0.6667, 0.1667, 0.2736], ["H", 0.8333, 0.5, 0.2736], ["H", 0.0, 0.8333, 0.2736], ["H", 1.0, 0.3333, 0.2736], ["O", 0.9539, 0.2844, 0.7919], ["Hf", 0.8474, 0.6189, 0.8673], ["Hf", 0.9336, 0.44, 0.7642], ["O", 0.0473, 0.7004, 0.8478], ["Hf", 0.4647, 0.8117, 0.8191], ["O", 0.5339, 0.8335, 0.7324], ["N", 0.9195, 0.512, 0.8996], ["O", 0.1501, 0.1783, 0.732], ["O", 0.6378, 0.6314, 0.7388], ["O", 0.6805, 0.8421, 0.9547], ["O", 0.5209, 0.9162, 0.9023], ["O", 0.683, 0.1679, 0.8369], ["O", 0.5847, 0.7041, 0.7918], ["N", 0.3364, 0.0354, 0.8981], ["N", 0.3587, 0.0092, 0.7413], ["N", 0.1847, 0.1819, 0.7928], ["Hf", 0.3187, 0.503, 0.9371], ["N", 0.9928, 0.3297, 0.731], ["Hf", 0.1816, 0.0148, 0.9306], ["O", 0.6373, 0.9854, 0.7838], ["Hf", 0.2902, 0.1846, 0.8702], ["O", 0.3455, 0.6603, 0.6806], ["O", 0.4417, 0.6373, 0.8434], ["Hf", 0.8253, 0.349, 0.9331], ["Hf", 0.8018, 0.2967, 0.7048], ["O", 0.658, 0.8154, 0.6771], ["N", 0.5049, 0.5083, 0.9576], ["Hf", 0.4629, 0.5076, 0.7694], ["Al", 0.2694, 0.4797, 0.8323], ["O", 0.0344, 0.0341, 0.9577], ["N", 0.993, 0.9835, 0.6786], ["Al", 0.5136, 0.0235, 0.7652], ["O", 0.6489, 0.1573, 0.7325], ["O", 0.125, 0.6334, 0.7295], ["Hf", 0.6892, 0.8516, 0.7574], ["O", 0.122, 0.402, 0.9117], ["Hf", 0.1325, 0.3059, 0.7701], ["O", 0.8431, 0.6816, 0.9542], ["Hf", 0.6783, 0.6805, 0.93], ["O", 0.0623, 0.8279, 0.7259], ["Hf", 0.6917, 0.741, 0.8356], ["N", 0.8254, 0.668, 0.6838], ["O", 0.9485, 0.0801, 0.8415], ["Hf", 0.2022, 0.8519, 0.8712], ["Hf", 0.1972, 0.8146, 0.7588], ["N", 0.6724, 0.3389, 0.9576], ["Hf", 0.3432, 0.1621, 0.7725], ["O", 0.3044, 0.4594, 0.7325], ["Hf", 0.94, 0.945, 0.8777], ["O", 0.0006, 0.5036, 0.6797], ["O", 0.8448, 0.4925, 0.7264], ["Hf", 0.9873, 0.1457, 0.7047], ["O", 0.4913, 0.1372, 0.7929], ["O", 0.8613, 0.9728, 0.787], ["O", 0.4733, 0.6212, 0.9074], ["O", 0.1592, 0.9328, 0.786], ["Al", 0.821, 0.836, 0.6925], ["O", 0.6441, 0.5322, 0.8426], ["N", 0.3313, 0.6673, 0.958], ["O", 0.3205, 0.3669, 0.8508], ["Hf", 0.0346, 0.9868, 0.8092], ["Hf", 0.5391, 0.0833, 0.8732], ["O", 0.4955, 0.4665, 0.6807], ["Al", 0.5058, 0.8208, 0.6933], ["O", 0.4943, 0.2338, 0.8566], ["N", 0.6476, 0.3176, 0.6831], ["O", 0.1301, 0.8033, 0.6754], ["O", 0.1854, 0.3246, 0.9612], ["Hf", 0.3175, 0.3082, 0.7023], ["N", 0.1227, 0.1188, 0.9005], ["Hf", 0.0158, 0.6754, 0.9305], ["O", 0.1885, 0.8466, 0.9564], ["Hf", 0.4966, 0.5067, 0.8756], ["O", 0.1568, 0.0053, 0.8485], ["N", 0.855, 0.19, 0.9542], ["N", 0.1552, 0.3238, 0.6801], ["O", 0.6927, 0.1834, 0.9047], ["Hf", 0.1733, 0.5, 0.7057], ["Al", 0.097, 0.521, 0.8874], ["Hf", 0.4766, 0.1114, 0.7029], ["O", 0.7514, 0.3633, 0.7814], ["O", 0.6587, 0.9082, 0.8375], ["Al", 0.0038, 0.6627, 0.702], ["O", 0.9859, 0.5124, 0.9594], ["Al", 0.1352, 0.9511, 0.6942], ["O", 0.4927, 0.3723, 0.7938], ["Hf", 0.0307, 0.194, 0.9311], ["O", 0.3784, 0.3422, 0.9047], ["N", 0.2847, 0.4795, 0.7907], ["Hf", 0.6341, 0.3294, 0.818], ["Hf", 0.6681, 0.5061, 0.7078], ["O", 0.3703, 0.8367, 0.7825], ["O", 0.8346, 0.9433, 0.7246], ["N", 0.2004, 0.7076, 0.9028], ["Hf", 0.8088, 0.1016, 0.8157], ["O", 0.8535, 0.0322, 0.9061], ["N", 0.1279, 0.4977, 0.8478], ["Hf", 0.5089, 0.3439, 0.9387], ["O", 0.055, 0.6075, 0.7888], ["O", 0.8435, 0.1719, 0.6783], ["Al", 0.0207, 0.5518, 0.8278], ["O", 0.5215, 0.9884, 0.9591], ["O", 0.6439, 0.4936, 0.9052], ["Hf", 0.6901, 0.0149, 0.931], ["O", 0.4497, 0.3219, 0.7373], ["N", 0.0262, 0.83, 0.9007], ["O", 0.392, 0.903, 0.8475], ["N", 0.3032, 0.1241, 0.6826], ["O", 0.3405, 0.166, 0.958], ["N", 0.7365, 0.7444, 0.8844], ["Hf", 0.3577, 0.8311, 0.9331], ["N", 0.4916, 0.9687, 0.679], ["O", 0.8338, 0.4703, 0.8362], ["N", 0.8916, 0.8078, 0.836]]}, "structure_after_r2scan": {"lattice_angstrom": [[9.567, 5.524, 0.0], [-9.567, 5.524, 0.0], [0.0, 0.0, 44.045]], "sites_fractional": [["Ga", 0.9952, 0.4956, 0.6368], ["Ga", 0.1607, 0.8241, 0.635], ["Ga", 0.9975, 0.9948, 0.6361], ["Ga", 0.1605, 0.327, 0.637], ["Ga", 0.3306, 0.6607, 0.6368], ["Ga", 0.3235, 0.154, 0.6382], ["Ga", 0.496, 0.4923, 0.6373], ["Ga", 0.662, 0.827, 0.6346], ["Ga", 0.4944, 0.9917, 0.637], ["Ga", 0.6578, 0.3264, 0.6393], ["Ga", 0.8304, 0.663, 0.6394], ["Ga", 0.8276, 0.1615, 0.6353], ["N", 0.1642, 0.6587, 0.6222], ["N", 0.3278, 0.9925, 0.6219], ["N", 0.1631, 0.1623, 0.6219], ["N", 0.3307, 0.4945, 0.623], ["N", 0.4954, 0.8257, 0.6216], ["N", 0.4918, 0.3239, 0.6231], ["N", 0.6628, 0.6588, 0.6228], ["N", 0.8294, 0.9957, 0.6219], ["N", 0.6615, 0.1627, 0.6226], ["N", 0.8272, 0.495, 0.6239], ["N", 0.9935, 0.8259, 0.6215], ["N", 0.9953, 0.3298, 0.6222], ["Ga", 0.1666, 0.6656, 0.5779], ["Ga", 0.3329, 0.9998, 0.578], ["Ga", 0.1669, 0.1664, 0.5781], ["Ga", 0.3334, 0.4994, 0.5784], ["Ga", 0.4992, 0.8326, 0.5776], ["Ga", 0.4989, 0.3316, 0.5787], ["Ga", 0.6667, 0.665, 0.5783], ["Ga", 0.8334, 0.9999, 0.5777], ["Ga", 0.6658, 0.1668, 0.5784], ["Ga", 0.8321, 0.4996, 0.579], ["Ga", 0.9985, 0.832, 0.5779], ["Ga", 0.9999, 0.3334, 0.578], ["N", 0.0, 0.5, 0.5635], ["N", 0.1667, 0.8333, 0.5635], ["N", 0.0, 0.0, 0.5635], ["N", 0.1667, 0.3333, 0.5635], ["N", 0.3333, 0.6667, 0.5635], ["N", 0.3333, 0.1667, 0.5635], ["N", 0.5, 0.5, 0.5635], ["N", 0.6667, 0.8333, 0.5635], ["N", 0.5, 0.0, 0.5635], ["N", 0.6667, 0.3333, 0.5635], ["N", 0.8333, 0.6667, 0.5635], ["N", 0.8333, 0.1667, 0.5635], ["Ga", 0.0, 0.5, 0.5191], ["Ga", 0.1667, 0.8333, 0.5191], ["Ga", 0.0, 0.0, 0.5191], ["Ga", 0.1667, 0.3333, 0.5191], ["Ga", 0.3333, 0.6667, 0.5191], ["Ga", 0.3333, 0.1667, 0.5191], ["Ga", 0.5, 0.5, 0.5191], ["Ga", 0.6667, 0.8333, 0.5191], ["Ga", 0.5, 0.0, 0.5191], ["Ga", 0.6667, 0.3333, 0.5191], ["Ga", 0.8333, 0.6667, 0.5191], ["Ga", 0.8333, 0.1667, 0.5191], ["N", 0.1667, 0.6667, 0.5045], ["N", 0.3333, 1.0, 0.5045], ["N", 0.1667, 0.1667, 0.5045], ["N", 0.3333, 0.5, 0.5045], ["N", 0.5, 0.8333, 0.5045], ["N", 0.5, 0.3333, 0.5045], ["N", 0.6667, 0.6667, 0.5045], ["N", 0.8333, 1.0, 0.5045], ["N", 0.6667, 0.1667, 0.5045], ["N", 0.8333, 0.5, 0.5045], ["N", 0.0, 0.8333, 0.5045], ["N", 1.0, 0.3333, 0.5045], ["Ga", 0.1667, 0.6667, 0.4601], ["Ga", 0.3333, 1.0, 0.4601], ["Ga", 0.1667, 0.1667, 0.4601], ["Ga", 0.3333, 0.5, 0.4601], ["Ga", 0.5, 0.8333, 0.4601], ["Ga", 0.5, 0.3333, 0.4601], ["Ga", 0.6667, 0.6667, 0.4601], ["Ga", 0.8333, 1.0, 0.4601], ["Ga", 0.6667, 0.1667, 0.4601], ["Ga", 0.8333, 0.5, 0.4601], ["Ga", 0.0, 0.8333, 0.4601], ["Ga", 1.0, 0.3333, 0.4601], ["N", 0.0, 0.5, 0.4456], ["N", 0.1667, 0.8333, 0.4456], ["N", 0.0, 0.0, 0.4456], ["N", 0.1667, 0.3333, 0.4456], ["N", 0.3333, 0.6667, 0.4456], ["N", 0.3333, 0.1667, 0.4456], ["N", 0.5, 0.5, 0.4456], ["N", 0.6667, 0.8333, 0.4456], ["N", 0.5, 0.0, 0.4456], ["N", 0.6667, 0.3333, 0.4456], ["N", 0.8333, 0.6667, 0.4456], ["N", 0.8333, 0.1667, 0.4456], ["Ga", 0.0, 0.5, 0.4012], ["Ga", 0.1667, 0.8333, 0.4012], ["Ga", 0.0, 0.0, 0.4012], ["Ga", 0.1667, 0.3333, 0.4012], ["Ga", 0.3333, 0.6667, 0.4012], ["Ga", 0.3333, 0.1667, 0.4012], ["Ga", 0.5, 0.5, 0.4012], ["Ga", 0.6667, 0.8333, 0.4012], ["Ga", 0.5, 0.0, 0.4012], ["Ga", 0.6667, 0.3333, 0.4012], ["Ga", 0.8333, 0.6667, 0.4012], ["Ga", 0.8333, 0.1667, 0.4012], ["N", 0.1667, 0.6667, 0.3866], ["N", 0.3333, 1.0, 0.3866], ["N", 0.1667, 0.1667, 0.3866], ["N", 0.3333, 0.5, 0.3866], ["N", 0.5, 0.8333, 0.3866], ["N", 0.5, 0.3333, 0.3866], ["N", 0.6667, 0.6667, 0.3866], ["N", 0.8333, 1.0, 0.3866], ["N", 0.6667, 0.1667, 0.3866], ["N", 0.8333, 0.5, 0.3866], ["N", 0.0, 0.8333, 0.3866], ["N", 1.0, 0.3333, 0.3866], ["H", 0.3333, 1.0, 0.3635], ["H", 0.1667, 0.1667, 0.3635], ["H", 0.3333, 0.5, 0.3635], ["H", 0.5, 0.8333, 0.3635], ["H", 0.6667, 0.6667, 0.3635], ["H", 0.6667, 0.1667, 0.3635], ["H", 0.8333, 0.5, 0.3635], ["H", 0.0, 0.8333, 0.3635], ["H", 1.0, 0.3333, 0.3635], ["Ga", 0.0034, 0.5066, 0.0014], ["Ga", 0.1738, 0.8398, 0.0011], ["Ga", 0.0057, 0.0085, 0.9996], ["Ga", 0.173, 0.3375, 0.0032], ["Ga", 0.3379, 0.6728, 0.0006], ["Ga", 0.338, 0.1727, 0.0008], ["Ga", 0.5044, 0.5072, 0.0001], ["Ga", 0.6706, 0.8396, 0.9987], ["Ga", 0.5092, 0.0068, 0.0009], ["Ga", 0.6717, 0.3397, 1.0], ["Ga", 0.8361, 0.6708, 0.9978], ["Ga", 0.8404, 0.1773, 0.9982], ["N", 0.1706, 0.6731, 0.0152], ["N", 0.3401, 0.0059, 0.0144], ["N", 0.1716, 0.1696, 0.0159], ["N", 0.3386, 0.5065, 0.0157], ["N", 0.5064, 0.8383, 0.015], ["N", 0.5036, 0.339, 0.0149], ["N", 0.6732, 0.6748, 0.0136], ["N", 0.8376, 0.0069, 0.0132], ["N", 0.6738, 0.1737, 0.0148], ["N", 0.8366, 0.508, 0.0151], ["N", 0.0041, 0.8386, 0.013], ["N", 0.0054, 0.3401, 0.0149], ["Ga", 0.1672, 0.6672, 0.0592], ["Ga", 0.3346, 0.001, 0.059], ["Ga", 0.1673, 0.1666, 0.0596], ["Ga", 0.3345, 0.5012, 0.0594], ["Ga", 0.5012, 0.8338, 0.0589], ["Ga", 0.5006, 0.3342, 0.0589], ["Ga", 0.6679, 0.6681, 0.0583], ["Ga", 0.8335, 0.001, 0.0581], ["Ga", 0.668, 0.1679, 0.0588], ["Ga", 0.8332, 0.5013, 0.0589], ["Ga", 0.9998, 0.8335, 0.0582], ["Ga", 0.9999, 0.3337, 0.059], ["N", 0.0, 0.5, 0.0735], ["N", 0.1667, 0.8333, 0.0735], ["N", 0.0, 0.0, 0.0735], ["N", 0.1667, 0.3333, 0.0735], ["N", 0.3333, 0.6667, 0.0735], ["N", 0.3333, 0.1667, 0.0735], ["N", 0.5, 0.5, 0.0735], ["N", 0.6667, 0.8333, 0.0735], ["N", 0.5, 0.0, 0.0735], ["N", 0.6667, 0.3333, 0.0735], ["N", 0.8333, 0.6667, 0.0735], ["N", 0.8333, 0.1667, 0.0735], ["Ga", 0.0, 0.5, 0.1179], ["Ga", 0.1667, 0.8333, 0.1179], ["Ga", 0.0, 0.0, 0.1179], ["Ga", 0.1667, 0.3333, 0.1179], ["Ga", 0.3333, 0.6667, 0.1179], ["Ga", 0.3333, 0.1667, 0.1179], ["Ga", 0.5, 0.5, 0.1179], ["Ga", 0.6667, 0.8333, 0.1179], ["Ga", 0.5, 0.0, 0.1179], ["Ga", 0.6667, 0.3333, 0.1179], ["Ga", 0.8333, 0.6667, 0.1179], ["Ga", 0.8333, 0.1667, 0.1179], ["N", 0.1667, 0.6667, 0.1325], ["N", 0.3333, 1.0, 0.1325], ["N", 0.1667, 0.1667, 0.1325], ["N", 0.3333, 0.5, 0.1325], ["N", 0.5, 0.8333, 0.1325], ["N", 0.5, 0.3333, 0.1325], ["N", 0.6667, 0.6667, 0.1325], ["N", 0.8333, 1.0, 0.1325], ["N", 0.6667, 0.1667, 0.1325], ["N", 0.8333, 0.5, 0.1325], ["N", 0.0, 0.8333, 0.1325], ["N", 1.0, 0.3333, 0.1325], ["Ga", 0.1667, 0.6667, 0.1769], ["Ga", 0.3333, 1.0, 0.1769], ["Ga", 0.1667, 0.1667, 0.1769], ["Ga", 0.3333, 0.5, 0.1769], ["Ga", 0.5, 0.8333, 0.1769], ["Ga", 0.5, 0.3333, 0.1769], ["Ga", 0.6667, 0.6667, 0.1769], ["Ga", 0.8333, 1.0, 0.1769], ["Ga", 0.6667, 0.1667, 0.1769], ["Ga", 0.8333, 0.5, 0.1769], ["Ga", 0.0, 0.8333, 0.1769], ["Ga", 1.0, 0.3333, 0.1769], ["N", 0.0, 0.5, 0.1914], ["N", 0.1667, 0.8333, 0.1914], ["N", 0.0, 0.0, 0.1914], ["N", 0.1667, 0.3333, 0.1914], ["N", 0.3333, 0.6667, 0.1914], ["N", 0.3333, 0.1667, 0.1914], ["N", 0.5, 0.5, 0.1914], ["N", 0.6667, 0.8333, 0.1914], ["N", 0.5, 0.0, 0.1914], ["N", 0.6667, 0.3333, 0.1914], ["N", 0.8333, 0.6667, 0.1914], ["N", 0.8333, 0.1667, 0.1914], ["Ga", 0.0, 0.5, 0.2359], ["Ga", 0.1667, 0.8333, 0.2359], ["Ga", 0.0, 0.0, 0.2359], ["Ga", 0.1667, 0.3333, 0.2359], ["Ga", 0.3333, 0.6667, 0.2359], ["Ga", 0.3333, 0.1667, 0.2359], ["Ga", 0.5, 0.5, 0.2359], ["Ga", 0.6667, 0.8333, 0.2359], ["Ga", 0.5, 0.0, 0.2359], ["Ga", 0.6667, 0.3333, 0.2359], ["Ga", 0.8333, 0.6667, 0.2359], ["Ga", 0.8333, 0.1667, 0.2359], ["N", 0.1667, 0.6667, 0.2504], ["N", 0.3333, 1.0, 0.2504], ["N", 0.1667, 0.1667, 0.2504], ["N", 0.3333, 0.5, 0.2504], ["N", 0.5, 0.8333, 0.2504], ["N", 0.5, 0.3333, 0.2504], ["N", 0.6667, 0.6667, 0.2504], ["N", 0.8333, 1.0, 0.2504], ["N", 0.6667, 0.1667, 0.2504], ["N", 0.8333, 0.5, 0.2504], ["N", 0.0, 0.8333, 0.2504], ["N", 1.0, 0.3333, 0.2504], ["H", 0.3333, 1.0, 0.2736], ["H", 0.1667, 0.1667, 0.2736], ["H", 0.3333, 0.5, 0.2736], ["H", 0.5, 0.8333, 0.2736], ["H", 0.6667, 0.6667, 0.2736], ["H", 0.6667, 0.1667, 0.2736], ["H", 0.8333, 0.5, 0.2736], ["H", 0.0, 0.8333, 0.2736], ["H", 1.0, 0.3333, 0.2736], ["O", 0.9493, 0.2792, 0.7914], ["Hf", 0.841, 0.6231, 0.8678], ["Hf", 0.9348, 0.4438, 0.764], ["O", 0.0467, 0.6974, 0.8495], ["Hf", 0.4472, 0.8021, 0.8216], ["O", 0.5241, 0.8288, 0.7322], ["N", 0.9186, 0.5188, 0.9006], ["O", 0.1473, 0.1775, 0.731], ["O", 0.6338, 0.6297, 0.739], ["O", 0.6809, 0.8481, 0.9549], ["O", 0.5211, 0.9221, 0.9025], ["O", 0.6832, 0.1725, 0.8368], ["O", 0.5669, 0.7008, 0.7915], ["N", 0.3401, 0.0428, 0.8989], ["N", 0.3573, 0.0109, 0.7416], ["N", 0.1766, 0.1738, 0.7915], ["Hf", 0.3183, 0.5106, 0.9367], ["N", 0.9884, 0.3272, 0.7308], ["Hf", 0.1827, 0.0214, 0.9307], ["O", 0.6588, 0.0062, 0.7792], ["Hf", 0.2926, 0.1926, 0.8702], ["O", 0.3415, 0.6601, 0.6804], ["O", 0.4275, 0.6343, 0.8445], ["Hf", 0.8249, 0.3542, 0.9332], ["Hf", 0.7972, 0.296, 0.7052], ["O", 0.6553, 0.8169, 0.6774], ["N", 0.5034, 0.512, 0.957], ["Hf", 0.4559, 0.5075, 0.7697], ["Al", 0.2578, 0.4748, 0.8325], ["O", 0.0374, 0.043, 0.9582], ["N", 0.9886, 0.9829, 0.679], ["Al", 0.5173, 0.0274, 0.7648], ["O", 0.6437, 0.1592, 0.7321], ["O", 0.1195, 0.6298, 0.7306], ["Hf", 0.6803, 0.8479, 0.7573], ["O", 0.1204, 0.4084, 0.912], ["Hf", 0.1269, 0.3025, 0.7701], ["O", 0.8416, 0.6884, 0.9544], ["Hf", 0.6782, 0.6895, 0.9285], ["O", 0.061, 0.8283, 0.7269], ["Hf", 0.7058, 0.7608, 0.8319], ["N", 0.8223, 0.6692, 0.6843], ["O", 0.9381, 0.0768, 0.8413], ["Hf", 0.1964, 0.855, 0.8716], ["Hf", 0.1987, 0.8148, 0.7594], ["N", 0.6742, 0.3488, 0.9576], ["Hf", 0.3437, 0.1633, 0.7721], ["O", 0.2999, 0.4589, 0.7327], ["Hf", 0.9419, 0.9533, 0.8785], ["O", 0.9994, 0.5061, 0.6798], ["O", 0.8422, 0.4941, 0.7263], ["Hf", 0.9843, 0.1471, 0.7048], ["O", 0.4945, 0.14, 0.7925], ["O", 0.8331, 0.9236, 0.7927], ["O", 0.4727, 0.6274, 0.907], ["O", 0.1567, 0.923, 0.7879], ["Al", 0.8173, 0.8368, 0.6933], ["O", 0.6446, 0.5513, 0.8408], ["N", 0.3337, 0.6745, 0.9582], ["O", 0.3172, 0.3695, 0.8504], ["Hf", 0.0332, 0.9804, 0.81], ["Hf", 0.5346, 0.0869, 0.874], ["O", 0.4932, 0.4669, 0.6805], ["Al", 0.5014, 0.8196, 0.6932], ["O", 0.4959, 0.241, 0.8562], ["N", 0.6437, 0.3172, 0.6831], ["O", 0.127, 0.8039, 0.676], ["O", 0.1868, 0.3337, 0.9615], ["Hf", 0.3155, 0.3085, 0.7021], ["N", 0.1268, 0.1282, 0.9011], ["Hf", 0.0141, 0.6805, 0.9312], ["O", 0.1895, 0.8521, 0.9572], ["Hf", 0.4965, 0.5189, 0.8737], ["O", 0.1559, 0.0118, 0.8491], ["N", 0.854, 0.1954, 0.9547], ["N", 0.1532, 0.3251, 0.6801], ["O", 0.6903, 0.1893, 0.905], ["Hf", 0.1708, 0.5005, 0.7058], ["Al", 0.093, 0.5268, 0.8877], ["Hf", 0.4718, 0.1097, 0.7027], ["O", 0.7537, 0.3695, 0.7815], ["O", 0.6417, 0.9092, 0.836], ["Al", 0.9997, 0.6627, 0.7026], ["O", 0.985, 0.5178, 0.96], ["Al", 0.131, 0.9511, 0.695], ["O", 0.4865, 0.3709, 0.7938], ["Hf", 0.0326, 0.2024, 0.9311], ["O", 0.3846, 0.3508, 0.9033], ["N", 0.2759, 0.4749, 0.791], ["Hf", 0.6316, 0.3309, 0.8175], ["Hf", 0.6647, 0.5062, 0.7082], ["O", 0.3779, 0.8442, 0.7827], ["O", 0.8317, 0.9439, 0.7257], ["N", 0.1996, 0.713, 0.9033], ["Hf", 0.7998, 0.1029, 0.8157], ["O", 0.8567, 0.043, 0.9067], ["N", 0.1177, 0.4929, 0.8482], ["Hf", 0.5108, 0.3508, 0.9375], ["O", 0.0529, 0.6068, 0.7899], ["O", 0.8398, 0.173, 0.6782], ["Al", 0.0121, 0.5496, 0.8285], ["O", 0.5226, 0.9935, 0.9594], ["O", 0.6486, 0.5065, 0.9037], ["Hf", 0.6909, 0.021, 0.9309], ["O", 0.4475, 0.3227, 0.7371], ["N", 0.0271, 0.8385, 0.9023], ["O", 0.3845, 0.906, 0.8484], ["N", 0.2991, 0.1241, 0.6825], ["O", 0.345, 0.1756, 0.9581], ["N", 0.7334, 0.7588, 0.8835], ["Hf", 0.3577, 0.8376, 0.9331], ["N", 0.4879, 0.9682, 0.6789], ["O", 0.8262, 0.4729, 0.8368], ["N", 0.8999, 0.8075, 0.839]]}, "definitions": "The barrier for holes is the channel's valence edge less the insulator's, and that for electrons is the insulator's conduction edge less the channel's. By our own rule, the glass's valence edge passes over one filled level for every 20 anions, which in oxides usually puts it 0.2 to 0.7 eV under the highest, and with nitrogen can put it further. Its conduction edge passes over up to as many empty levels that are spread over fewer than ten atoms.", "run_times": ["r²SCAN and HSE06 on the channel's crystal (4 atoms): 11 s on 16 vCPUs (Intel Xeon).", "melt, quench and vibrations of the glass with PET-MAD, 6 runs (106 atoms): 945 to 2,847 s each on 4 vCPUs (AMD EPYC, Intel Xeon).", "r²SCAN relaxation of the glass in the DFT code, 6 runs (106 atoms): 215 to 670 s each on 16 vCPUs (AMD EPYC, Intel Xeon).", "levels of the glass in the DFT code, once with HSE06 and twice with dielectric-dependent PBE0, 6 runs (106 atoms): 436 to 1,176 s each on 16 vCPUs (AMD EPYC, Intel Xeon).", "melt and quench of the insulator on the channel with PET-MAD, 10 runs (282 atoms): 505 to 1,475 s each on 16 vCPUs (AMD EPYC, Intel Xeon).", "r²SCAN relaxation of the stack in the DFT code, 10 runs (372 atoms): 505 to 1,311 s each on 16 vCPUs (Intel Xeon)."]}